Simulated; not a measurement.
{"material": "amorphous SiO₂/largely crystalline HfO₂ with an oxide layer of 75% Ti and 25% Ga", "family": "dipole layers between amorphous silica and largely crystalline hafnia", "design": {"dopant": "Ga", "codopant": "Ti", "share": 75}, "added_cations_1e14_per_cm2": {"Ga": 1.81, "Ti": 5.44}, "method": "Learned potentials made this structure. NEP89 quenched the two films, and PET-MAD relaxed them, and then, with every mass set to 25 u, melted the middle of the stack at 5000 K, held it at 3200 K for 4.5 ps, cooled it to 1400 K in 9 ps and then to 100 K, and relaxed it. r²SCAN at 500 eV (PAW, Γ point, dipole correction) then relaxed it for up to 12 steps, towards 0.12 eV/Å. Atoms tagged 0 stayed where the potentials put them, and those tagged 2 moved as one body. The undoped stacks' and crystalline oxides' values were calculated beforehand in the DFT code, with the same PAW files. A threshold shift is the vacuum step of a blank, which is the same stack with a layer of HfO₂, less this stack's.", "check_against_measurements": "This method missed its check: for six elements, differences between mean shifts were 0.32 V off, where 0.25 was allowed and predicting no change gives 0.44. That supports a large change's direction, and not its size. The other quantities are unchecked. No measured shift was compared for Ga. Measured with Ti alone, in other stacks: about +0.25 V for 1 nm of its oxide (Maeng et al., Applied Physics Letters 96, 082905, 2010).", "limits": "There is no silicon channel, gate metal or fixed charge, and the layer was put at the interface by hand. The potentials have no explicit long-range electrostatics. PET-MAD's energies favour large dipoles more than r²SCAN's do, so it probably exaggerates differences between layers. The slab's free faces can set its gap. The melt's height is fixed by an assumed volume for each oxide, which the added thickness mostly repeats.", "note": "This is one small glass. Its step scatters from glass to glass by 0.6 to 1.2 V, depending on the layer, so only the mean of many is a prediction. A state's shares are as the DFT code divides it among the atoms, and another division would give other shares.", "zero_of_the_shifts": "The blank only adds HfO₂ to HfO₂, which should shift nothing, yet its vacuum step lies 0.26 ± 0.05 V from that of the stack with no layer, for an unknown cause. So the zero of these shifts is unsure by about that much, and those from the blank were mostly more negative than the measured ones.", "threshold_shift_of_all_cells_V": {"mean": 0.003, "standard_error": 0.065, "cells": 126, "mean_from_the_stack_with_no_layer": 0.259}, "r2SCAN": {"vacuum_step_hafnia_less_silica_eV": -2.195, "slab_gap_eV": 2.867, "highest_filled_state_shares": {"Si": 0.03, "O": 0.96, "Hf": 0.0, "Ti": 0.01, "Ga": 0.01}, "lowest_empty_state_shares": {"Si": 0.0, "O": 0.2, "Hf": 0.04, "Ti": 0.75, "Ga": 0.01}, "threshold_shift_V": 0.354, "largest_force_left_eV_per_angstrom": 0.07, "dopants": {"Ga": {"effective_coordination_number": 3.82, "oxygen_bond_angstrom": 1.845, "share_of_its_oxygens_on_Si": 0.25, "share_of_its_oxygens_on_Hf": 0.38}, "Ti": {"effective_coordination_number": 4.38, "oxygen_bond_angstrom": 1.859, "share_of_its_oxygens_on_Si": 0.45, "share_of_its_oxygens_on_Hf": 0.36}}, "Si_O_Si_bridges": 41, "oxygens_on_one_Si": 14, "O_O_bonds": 0}, "structure_from_the_learned_potentials": {"cell_angstrom": [10.5, 10.5, 29.0], "elements": "Si O O O O Si Si O O O Si O Si O O Si Si O Si Si O O O O O O O Si O O Si O O O O O O O Si O Si Si O O Si O Si O O O O Si O O O O Si O O O Si O O Si O O Si O O Si Si Si O O O O Hf O O Hf Hf O O O O O Hf O O O O O Hf O O O Hf O O O O O O Hf O O Hf Hf Hf O O O O O Hf O O Hf Hf Hf O O Hf O O Hf O O O O Hf Hf O O Hf O Hf O Hf Hf O Hf Hf O Ti O Ga O O O Ti Ti O O O Ga O Ti O O Ti Ti O O O O O", "tags": "11111010010010001101010101001101001111001001101010010010000111100101101111211121121112111212112221221111212212122111111222222121212211222212222211111111111111111111111", "positions_angstrom": [[7.743, 4.937, 14.855], [5.303, 9.916, 18.471], [8.2, 8.081, 10.398], [5.114, 2.487, 16.599], [8.419, 4.137, 13.639], [1.683, 9.349, 5.946], [9.09, 6.976, 9.637], [3.358, 4.165, 8.541], [4.925, 0.256, 5.703], [5.556, 7.053, 11.734], [9.61, 0.079, 6.13], [5.833, 0.377, 8.17], [3.316, 1.39, 11.279], [0.012, 7.313, 8.822], [5.95, 8.423, 5.374], [5.747, 9.278, 8.44], [9.061, 2.512, 9.827], [1.721, 1.704, 11.518], [7.364, 8.308, 6.218], [4.562, 0.094, 13.429], [2.105, 6.207, 7.789], [0.085, 4.033, 12.119], [8.967, 1.576, 5.952], [10.238, 8.13, 15.786], [4.511, 8.769, 7.494], [5.374, 8.733, 9.933], [7.072, 8.589, 7.801], [4.584, 9.181, 5.9], [9.838, 1.2, 10.412], [3.372, 10.291, 11.023], [1.116, 0.447, 8.251], [4.268, 1.533, 12.604], [8.209, 4.13, 6.642], [3.106, 8.949, 5.222], [1.832, 10.396, 18.074], [7.768, 8.026, 13.4], [8.276, 3.076, 11.164], [3.119, 9.808, 13.534], [8.014, 2.541, 6.874], [8.266, 6.064, 8.542], [0.971, 2.772, 15.899], [0.682, 6.831, 7.417], [0.907, 7.991, 6.339], [5.016, 0.451, 14.952], [2.546, 9.359, 12.081], [1.533, 2.036, 8.236], [6.003, 1.361, 15.838], [8.243, 2.182, 8.446], [1.642, 5.207, 10.303], [2.145, 10.183, 7.258], [6.48, 2.259, 6.466], [0.68, 0.53, 11.024], [10.131, 0.107, 7.687], [10.202, 5.732, 6.761], [9.605, 1.856, 13.14], [7.892, 6.78, 6.049], [8.597, 5.654, 6.993], [3.987, 2.076, 7.276], [8.492, 9.428, 5.81], [9.629, 5.985, 10.807], [0.143, 4.749, 10.667], [3.904, 6.436, 9.648], [10.137, 3.705, 9.512], [5.31, 1.259, 6.907], [0.48, 10.253, 5.252], [3.719, 2.101, 9.901], [3.064, 2.584, 8.474], [1.243, 10.3, 9.683], [1.342, 6.045, 14.502], [2.675, 5.5, 9.109], [4.425, 7.561, 10.665], [9.196, 3.276, 12.539], [1.772, 2.603, 17.328], [6.915, 2.409, 19.435], [1.914, 9.155, 21.964], [0.252, 2.624, 19.618], [7.338, 9.241, 18.201], [2.451, 8.278, 16.838], [8.913, 9.155, 21.962], [3.461, 8.984, 18.565], [2.082, 6.354, 19.746], [3.664, 8.829, 23.776], [1.479, 8.187, 19.291], [3.788, 2.294, 19.131], [9.214, 10.454, 17.81], [1.91, 1.183, 21.762], [7.246, 3.95, 18.17], [0.159, 5.491, 20.082], [3.74, 5.2, 20.233], [5.413, 3.904, 21.962], [8.907, 2.51, 17.817], [8.914, 3.907, 21.966], [5.294, 6.38, 19.558], [7.319, 1.76, 14.899], [3.663, 1.136, 23.716], [0.162, 6.388, 23.727], [3.665, 10.268, 22.246], [8.877, 5.138, 18.272], [7.164, 6.387, 23.722], [1.914, 3.907, 21.961], [5.628, 9.659, 12.692], [7.366, 10.48, 20.01], [6.912, 0.629, 17.014], [5.391, 1.078, 19.646], [0.166, 3.577, 23.776], [3.768, 7.691, 20.055], [5.413, 7.683, 23.352], [0.162, 10.27, 22.247], [0.24, 4.191, 18.31], [7.162, 3.578, 23.778], [2.172, 4.781, 18.43], [0.162, 8.831, 23.775], [8.911, 1.184, 21.766], [3.514, 0.008, 20.147], [3.754, 3.662, 17.599], [5.359, 4.749, 18.182], [0.547, 6.467, 17.521], [9.03, 1.285, 19.582], [8.723, 6.562, 19.684], [8.913, 7.684, 23.353], [8.914, 6.435, 21.768], [3.665, 6.387, 23.724], [5.413, 2.432, 23.352], [5.411, 1.182, 21.766], [0.163, 1.137, 23.719], [1.858, 1.245, 19.524], [7.162, 8.828, 23.777], [3.791, 5.046, 13.094], [5.411, 6.43, 21.769], [4.646, 7.32, 17.777], [8.913, 2.432, 23.352], [1.912, 7.684, 23.356], [0.148, 4.193, 16.199], [7.118, 5.211, 20.07], [0.164, 5.022, 22.253], [5.414, 9.154, 21.96], [3.664, 5.021, 22.251], [7.164, 1.136, 23.723], [0.489, 8.762, 17.667], [7.164, 5.019, 22.25], [1.912, 6.435, 21.771], [1.914, 2.432, 23.348], [7.165, 10.27, 22.249], [3.663, 3.578, 23.776], [2.597, 4.76, 14.392], [0.938, 9.752, 12.054], [3.69, 7.038, 16.237], [10.43, 1.569, 15.735], [8.772, 6.187, 15.207], [7.288, 8.305, 16.438], [8.78, 1.131, 16.396], [0.077, 6.243, 15.807], [3.085, 7.915, 11.563], [1.999, 3.047, 14.687], [8.0, 10.334, 12.023], [8.287, 0.711, 13.562], [3.44, 5.112, 16.018], [8.427, 8.263, 15.082], [7.425, 4.144, 16.198], [6.379, 5.552, 14.274], [5.06, 6.342, 13.402], [7.157, 8.797, 11.866], [0.123, 0.139, 20.128], [9.233, 8.176, 18.65], [6.929, 7.666, 19.44], [8.724, 10.142, 15.022], [4.324, 7.406, 14.591]]}, "structure_after_r2SCAN": {"cell_angstrom": [10.5, 10.5, 29.0], "elements": "Si O O O O Si Si O O O Si O Si O O Si Si O Si Si O O O O O O O Si O O Si O O O O O O O Si O Si Si O O Si O Si O O O O Si O O O O Si O O O Si O O Si O O Si O O Si Si Si O O O O Hf O O Hf Hf O O O O O Hf O O O O O Hf O O O Hf O O O O O O Hf O O Hf Hf Hf O O O O O Hf O O Hf Hf Hf O O Hf O O Hf O O O O Hf Hf O O Hf O Hf O Hf Hf O Hf Hf O Ti O Ga O O O Ti Ti O O O Ga O Ti O O Ti Ti O O O O O", "tags": "11111010010010001101010101001101001111001001101010010010000111100101101111211121121112111212112221221111212212122111111222222121212211222212222211111111111111111111111", "positions_angstrom": [[7.809, 4.594, 14.813], [5.418, 9.417, 18.448], [8.194, 8.01, 10.392], [5.532, 2.054, 16.847], [8.498, 3.655, 13.725], [1.683, 9.349, 5.946], [9.112, 6.932, 9.636], [3.358, 4.165, 8.541], [4.925, 0.256, 5.703], [5.569, 6.957, 11.704], [9.61, 0.079, 6.13], [5.833, 0.377, 8.17], [3.357, 1.35, 11.26], [0.012, 7.313, 8.822], [5.95, 8.423, 5.374], [5.747, 9.278, 8.44], [9.088, 2.457, 9.803], [1.765, 1.662, 11.508], [7.364, 8.308, 6.218], [4.638, 0.019, 13.38], [2.105, 6.207, 7.789], [0.094, 3.949, 12.113], [8.967, 1.576, 5.952], [10.368, 7.692, 15.792], [4.511, 8.769, 7.494], [5.382, 8.702, 9.927], [7.072, 8.589, 7.801], [4.584, 9.181, 5.9], [9.886, 1.143, 10.339], [3.406, 10.248, 11.021], [1.116, 0.447, 8.251], [4.328, 1.464, 12.584], [8.209, 4.13, 6.642], [3.106, 8.949, 5.222], [1.946, 9.88, 18.083], [7.751, 7.758, 13.382], [8.319, 2.924, 11.181], [3.199, 9.73, 13.525], [8.014, 2.541, 6.874], [8.266, 6.064, 8.542], [1.093, 2.379, 15.694], [0.682, 6.831, 7.417], [0.907, 7.991, 6.339], [5.139, 0.343, 14.903], [2.584, 9.31, 12.076], [1.533, 2.036, 8.236], [6.252, 0.947, 15.885], [8.243, 2.182, 8.446], [1.645, 5.184, 10.307], [2.145, 10.183, 7.258], [6.48, 2.259, 6.466], [0.711, 0.495, 11.023], [10.131, 0.107, 7.687], [10.202, 5.732, 6.761], [9.844, 1.591, 12.996], [7.892, 6.78, 6.049], [8.597, 5.654, 6.993], [3.987, 2.076, 7.276], [8.492, 9.428, 5.81], [9.65, 5.949, 10.816], [0.151, 4.704, 10.676], [3.917, 6.416, 9.634], [10.133, 3.68, 9.514], [5.31, 1.259, 6.907], [0.48, 10.253, 5.252], [3.739, 2.079, 9.889], [3.064, 2.584, 8.474], [1.29, 10.278, 9.674], [1.513, 5.677, 14.499], [2.675, 5.5, 9.109], [4.448, 7.526, 10.655], [9.304, 3.029, 12.506], [2.02, 2.179, 17.025], [7.045, 1.869, 19.439], [2.026, 8.6, 21.96], [0.405, 2.063, 19.446], [7.466, 8.7, 18.183], [2.552, 7.722, 16.859], [9.024, 8.6, 21.959], [3.58, 8.446, 18.566], [2.184, 5.811, 19.748], [3.776, 8.273, 23.773], [1.595, 7.644, 19.292], [3.848, 1.745, 19.092], [9.379, 9.945, 17.845], [2.021, 0.627, 21.759], [7.27, 3.419, 18.111], [0.266, 4.937, 20.061], [3.834, 4.654, 20.237], [5.525, 3.348, 21.959], [8.96, 1.989, 17.749], [9.026, 3.351, 21.962], [5.406, 5.851, 19.56], [7.602, 1.369, 15.01], [3.774, 0.58, 23.713], [0.274, 5.833, 23.724], [3.776, 9.712, 22.242], [8.958, 4.566, 18.276], [7.275, 5.831, 23.718], [2.026, 3.351, 21.958], [5.686, 9.573, 12.636], [7.484, 9.94, 19.99], [7.099, 0.011, 16.942], [5.499, 0.566, 19.618], [0.278, 3.022, 23.772], [3.874, 7.149, 20.051], [5.525, 7.127, 23.349], [0.274, 9.714, 22.244], [0.336, 3.704, 18.202], [7.274, 3.022, 23.774], [2.283, 4.265, 18.394], [0.274, 8.275, 23.772], [9.023, 0.628, 21.762], [3.645, -0.543, 20.155], [3.836, 3.151, 17.584], [5.418, 4.266, 18.212], [0.6, 5.928, 17.496], [9.135, 0.753, 19.555], [8.826, 5.997, 19.669], [9.024, 7.128, 23.35], [9.026, 5.879, 21.765], [3.776, 5.831, 23.721], [5.524, 1.876, 23.348], [5.522, 0.626, 21.763], [0.274, 0.581, 23.715], [1.974, 0.672, 19.573], [7.273, 8.273, 23.773], [3.914, 4.759, 12.966], [5.523, 5.874, 21.765], [4.782, 6.822, 17.77], [9.025, 1.876, 23.348], [2.024, 7.128, 23.353], [0.227, 3.745, 16.108], [7.216, 4.664, 20.07], [0.275, 4.466, 22.25], [5.526, 8.598, 21.957], [3.776, 4.465, 22.248], [7.276, 0.58, 23.72], [0.593, 8.254, 17.688], [7.276, 4.463, 22.247], [2.024, 5.879, 21.768], [2.025, 1.876, 23.345], [7.276, 9.714, 22.246], [3.775, 3.022, 23.773], [2.761, 4.4, 14.292], [0.982, 9.71, 12.047], [3.824, 6.525, 16.23], [10.56, 1.15, 15.632], [8.899, 5.811, 15.079], [7.434, 7.834, 16.385], [8.977, 0.633, 16.398], [0.194, 5.827, 15.75], [3.109, 7.868, 11.555], [2.018, 2.73, 14.419], [8.149, 10.114, 12.076], [8.617, 0.416, 13.594], [3.613, 4.595, 15.956], [8.546, 7.858, 15.013], [7.443, 3.896, 16.186], [6.505, 5.214, 14.117], [5.167, 6.055, 13.306], [7.193, 8.652, 11.877], [0.228, -0.394, 20.15], [9.334, 7.627, 18.644], [7.043, 7.113, 19.409], [8.948, 9.707, 14.959], [4.388, 6.99, 14.576]]}, "run_times": ["melt and quench of 2 cells with the learned potential PET-MAD, 64 runs (167 atoms): 2,525 to 5,817 s each on 4 vCPUs (AMD EPYC, Intel Xeon).", "r²SCAN relaxation, 128 runs (167 atoms): 104 to 1,191 s each on 16 vCPUs (AMD EPYC, Intel Xeon).", "HSE06 single point, 4 runs (167 atoms): 773 to 1,158 s each on 16 vCPUs (Intel Xeon)."]}